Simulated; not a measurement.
{"formula": "MnC8H4N8·6H2O", "space_group": "P2_1/c", "property": "a calculation that gave no result", "of": {"calculation": "magnetocrystalline anisotropy", "settings": {"functional": "r2SCAN", "self-consistent": false}}, "method": {"name": "magnetocrystalline anisotropy, for the crystal as relaxed in r²SCAN+rVV10", "program": "dft"}, "notes": ["The remaining notes are on the crystal's structure and ground state.", "Without a U, the gap in r²SCAN+rVV10 of a compound with moments on an open d shell can be several times too narrow.", "r²SCAN+rVV10 can choose the wrong magnetic order, or give one to a crystal that really has none."], "caution": "The crystal's structure or ground state is in some doubt; see the notes after the results.", "structure": {"cell": {"a": 4.907, "b": 13.444, "c": 11.771, "beta": 108.7}, "sites": [["Mn", "2a", 0, 0, 0], ["C", "4e", 0.1964, 0.1219, 0.6177], ["C", "4e", 0.3492, 0.0595, 0.5573], ["C", "4e", 0.4258, 0.538, 0.096], ["C", "4e", 0.4251, 0.0967, 0.4606], ["O", "4e", 0.1324, 0.5591, 0.3515], ["O", "4e", 0.3086, 0.595, 0.6203], ["O", "4e", 0.3302, 0.1143, 0.0168], ["N", "4e", 0.0403, 0.6703, 0.7693], ["N", "4e", 0.0195, 0.2484, 0.6771], ["N", "4e", 0.068, 0.0897, 0.6955], ["N", "4e", 0.1671, 0.2208, 0.6051], ["H", "4e", 0.0588, 0.6269, 0.3233], ["H", "4e", 0.0943, 0.511, 0.2828], ["H", "4e", 0.2441, 0.6388, 0.6742], ["H", "4e", 0.279, 0.1799, 0.0455], ["H", "4e", 0.372, 0.5671, 0.1719], ["H", "4e", 0.3636, 0.1719, 0.4291], ["H", "4e", 0.4664, 0.6233, 0.5979], ["H", "4e", 0.5148, 0.0933, 0.0754]], "relaxed_in": "r²SCAN+rVV10", "starting_structure": "a measured one from the Crystallography Open Database"}, "ground_state": {"method": "r²SCAN+rVV10", "program": "dft", "energy_above_hull_meV_per_atom": 189, "magnetic_order": "ferromagnetic", "kind_of_order_is_decided_in_this_method": false}, "notes_on_the_results": {"notes": ["The anisotropy is not settled, since second variation comes out unstable, and self-consistent runs alone aren't made for an order of so low a symmetry. The finest k-mesh has 12 points, with a smearing of 0.05 eV. An unstable response may be the method's fault, or the calculated collinear order may be no minimum.", "The remaining notes are on the crystal's structure and ground state.", "Its volume ends 5% smaller than in the measured structure from which it began. The calculation leaves out thermal and zero-point expansion.", "The magnetic order is undecided, since the lowest states are too close to rank with confidence."]}, "run_times": {"this_calculation": ["r²SCAN single point with force-theorem magnetic anisotropy, stopped by an error, 3 runs (78 atoms, 12 k-points, spin-polarised): 2.1 to 5.7 min each on 16 vCPUs (Intel Xeon), summing to 11 min.", "r²SCAN single point (78 atoms, 12 k-points, spin-polarised): 60 s on 16 vCPUs (Intel Xeon).", "pymatgen, Ewald sums of magnetic dipoles: 1 s on 4 vCPUs (AMD EPYC).", "Together these used 3.2 vCPU-hours."]}}